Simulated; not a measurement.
{"material": "Cmcm NiB(111) on I4/mmm La₂BiO₂(101)", "family": "joints between two conductors", "design": {"substrate": "La2BiO2", "film": "NiB", "fit": 1}, "method": "One abrupt interface between two stoichiometric slabs in vacuum, at 0 K, with the film strained to the substrate. Indices are on the axes of each space group's standard setting. Each crystal was relaxed beforehand in r²SCAN+rVV10 in VASP. The learned potential PET-MAD ranked its faces and endings, and with D3 chose the arrangement, and but for magnetic metals and some other magnets set the film's thinning and inner displacements and each slab's far face, which DFT holds as they are. r²SCAN+rVV10 in our DFT code (PAW, 480 eV, dipole correction) relaxed up to 6 Å on each side of the interface, and the same atoms of each slab alone, for up to three pairs of endings. The values are those of the pair with the highest work of separation less the cost of its two cuts, which is the potential's less what the bare slabs gain in DFT.", "check_against_measurements": {"summary": "The works were compared with published values for 30 pairs. The 6 pairs of solid elements, whose values rest on estimated surface energies, were 0.27 J/m² off (root mean square), but the 24 of a metal on a carbide, nitride or boride, mostly measured as liquid drops and then raised by 28% (the median by which the solid metals' calculated surface energies exceed their liquids' measured surface tensions), were 1.3 J/m² too high on average, and their differences hardly beat predicting none (1.15 against 1.26 J/m²). The work functions of 41 faces, nearly all of elements, were 0.31 eV off, and 0.11 eV too low on average. Works between other compounds, and the distance, are unchecked. About a fifth of the library was added after this comparison: most of its magnets, ordered alloys and semimetals, every crystal of over 24 atoms, and those with Pr, Nd or a noble gas.", "properties": {"work of separation": {"bar": "missed, with an error in a change of 1.18 J/m², against a bar of 0.45 and 1.44 for predicting no change", "least_change_taken_as_resolved": "1.45 J/m²"}, "contact potential": {"bar": "missed, with an error in a change of 0.41 eV, against a bar of 0.30 and 0.82 for predicting no change", "least_change_taken_as_resolved": "0.45 eV"}}}, "warnings": ["Nothing tests how far the two crystals would react in time, or whether this interface could be grown. Other faces, endings or oxygen contents can give very different values."], "substrate": {"formula": "La2BiO2", "space_group": "I4/mmm", "lattice_lengths_A": [4.058, 4.058, 14.129], "face": "(101)", "cells_in_the_ending": 1, "outer_planes_before_relaxing": "O, La at 0.3 Å, La at 1.6 Å, O at 2.0 Å", "on_the_relaxed_bare_face": "each element's outermost atom lies at a depth of 0.0 Å for O, 0.5 Å for La and 2.6 Å for Bi", "bare_work_function_eV": 1.89}, "film": {"formula": "NiB", "space_group": "Cmcm", "lattice_lengths_A": [2.908, 7.304, 2.959], "face": "(111)", "cells_in_the_ending": 1, "outer_planes_before_relaxing": "NiB, NiB at 0.6 Å, NiB at 2.1 Å, NiB at 2.6 Å", "on_the_relaxed_bare_face": "each element's outermost atom lies at a depth of 0.0 Å for B and 0.2 Å for Ni", "note": "The lattice lengths are the unstrained crystal's, and the bare levels the strained film's.", "bare_work_function_eV": 5.31}, "fit": "2 cells of NiB(111) on 1 of La₂BiO₂(101), with [10-1] along [010], in 29.8 Å² and 63 atoms; the film is strained by −2.1% and −3.2% in the plane and +3.2% along its normal", "values": {"work_of_separation_J_per_m2": 1.99, "shortest_distance_across_A": 1.41, "contact_potential_eV": 3.42}, "standard_errors": {}, "definitions": {"work_of_separation_J_per_m2": "The energy to part the interface into two relaxed slabs, with the film still strained.", "shortest_distance_across_A": "The shortest distance between an atom of the substrate and one of the film.", "contact_potential_eV": "The film's work function less the substrate's, on the bare faces that join."}, "search": ["the learned potential PET-MAD, with D3's dispersion, relaxed 32 placings of 2 pairs of endings, and has a work of separation of 1.86 J/m² for this one", "La₂BiO₂ ends, before relaxing and in one cell of its face, in O, La at 0.3 Å, La at 1.6 Å, O at 2.0 Å", "NiB ends, before relaxing and in one cell of its face, in NiB, NiB at 0.6 Å, NiB at 2.1 Å, NiB at 2.6 Å"], "other_endings": ["in the same DFT with La₂BiO₂ ending in Bi, O at 1.0 Å, La at 1.3 Å, La at 2.6 Å, which ranks 0.59 J/m² behind: contact potential +1.90 eV and work of separation 1.40 J/m², with a bare work function of 3.41 eV for La₂BiO₂ and Ni–O nearest across (its joined cell's furthest atom, of Bi, moved 0.68 Å)"], "bonding": "shortest distance across 1.41 Å (B–O, the film's atom first); contacts within 1.17 times their covalent radii and 0.7 Å of both atoms' shortest: B–O 3.4 per nm² at 1.41 Å, B–La 6.7 per nm² at 3.01–3.37 Å, Ni–La 13.4 per nm² at 3.05–3.60 Å", "structure": {"cell_A": [[4.058, 0.0, 0.0], [-2.029, 7.35, 0.0], [0.0, 0.0, 35.84]], "symbols": "Bi O La La O Bi O La La O Bi O La La O B Ni Ni B B Ni Ni B B Ni Ni B B Ni Ni B B Ni Ni B B Ni Ni B B Ni Ni B B Ni Ni B B Ni Ni B B Ni Ni B B Ni Ni B B Ni Ni B", "substrate_atoms": 15, "positions_from_the_learned_potential_A": [[-0.0, 3.02, 6.79], [2.03, 6.59, 6.91], [2.03, 0.27, 7.09], [2.03, 5.02, 8.59], [0.0, 6.21, 8.94], [0.0, 2.22, 9.7], [2.03, 5.65, 10.93], [-0.0, 6.8, 11.2], [2.03, 3.9, 12.46], [0.0, 5.05, 12.86], [0.01, 0.97, 13.68], [2.03, 4.46, 14.77], [0.0, 5.58, 15.17], [2.04, 2.37, 16.0], [0.01, 3.53, 16.39], [0.23, 3.36, 29.05], [-0.84, 6.58, 28.85], [1.19, 5.13, 28.54], [-0.82, 4.62, 28.54], [2.22, 3.96, 27.11], [0.17, 3.44, 26.87], [-0.85, 5.67, 26.45], [1.19, 5.16, 26.32], [0.16, 4.49, 25.02], [2.18, 3.97, 24.86], [1.17, 6.22, 24.44], [-0.87, 5.7, 24.27], [2.14, 5.04, 22.98], [0.11, 4.52, 22.8], [2.13, 3.08, 22.4], [1.11, 6.26, 22.22], [0.08, 5.58, 20.91], [2.12, 5.07, 20.83], [0.08, 3.63, 20.39], [2.08, 3.11, 20.18], [2.11, 6.15, 18.6], [0.1, 5.62, 18.69], [2.15, 4.18, 18.49], [0.07, 3.7, 17.8], [1.25, 7.03, 29.05], [2.2, 2.91, 28.85], [0.18, 1.45, 28.54], [2.22, 0.94, 28.54], [1.21, 0.28, 27.11], [1.18, 7.11, 26.87], [2.2, 2.0, 26.45], [0.17, 1.49, 26.32], [3.2, 0.81, 25.02], [1.17, 0.29, 24.86], [0.15, 2.54, 24.44], [2.17, 2.02, 24.27], [1.13, 1.36, 22.98], [3.15, 0.84, 22.8], [-0.91, 6.77, 22.38], [0.1, 2.57, 22.22], [3.12, 1.89, 20.95], [1.09, 1.38, 20.77], [1.11, 7.28, 20.33], [-0.95, 6.77, 20.1], [1.07, 2.5, 18.78], [3.15, 1.94, 18.8], [1.1, 0.51, 18.31], [3.07, 0.06, 18.09]], "relaxed_positions_A": [[-0.0, 3.02, 6.79], [2.03, 6.59, 6.91], [2.03, 0.27, 7.09], [2.03, 5.02, 8.59], [0.0, 6.21, 8.94], [0.0, 2.22, 9.7], [2.03, 5.65, 10.93], [0.0, 6.8, 11.2], [2.04, 3.89, 12.43], [0.01, 5.03, 12.86], [0.01, 0.99, 13.69], [2.04, 4.47, 14.78], [0.01, 5.61, 15.12], [2.05, 2.4, 15.98], [0.03, 3.58, 16.45], [0.21, 3.36, 29.11], [-0.87, 6.59, 28.91], [1.17, 5.13, 28.6], [-0.85, 4.62, 28.6], [2.2, 3.96, 27.17], [0.14, 3.44, 26.93], [-0.87, 5.68, 26.51], [1.16, 5.17, 26.38], [0.13, 4.49, 25.08], [2.16, 3.97, 24.92], [1.14, 6.22, 24.5], [-0.9, 5.7, 24.33], [2.12, 5.04, 23.04], [0.08, 4.52, 22.86], [2.11, 3.09, 22.45], [1.09, 6.25, 22.28], [0.07, 5.58, 20.97], [2.1, 5.06, 20.87], [0.06, 3.64, 20.39], [2.09, 3.1, 20.2], [2.1, 6.13, 18.7], [0.1, 5.61, 18.72], [2.12, 4.17, 18.52], [0.06, 3.69, 17.86], [1.22, 7.04, 29.11], [2.18, 2.91, 28.91], [0.15, 1.46, 28.6], [2.2, 0.95, 28.6], [1.18, 0.28, 27.17], [1.16, 7.12, 26.93], [2.17, 2.0, 26.51], [0.15, 1.49, 26.38], [3.17, 0.82, 25.08], [1.14, 0.3, 24.92], [0.12, 2.55, 24.5], [2.15, 2.03, 24.33], [1.1, 1.37, 23.04], [3.12, 0.85, 22.86], [-0.94, 6.78, 22.43], [0.09, 2.58, 22.26], [3.11, 1.89, 20.99], [1.08, 1.37, 20.81], [1.09, 7.3, 20.37], [-0.95, 6.76, 20.14], [1.07, 2.47, 18.83], [3.14, 1.92, 18.79], [1.08, 0.51, 18.37], [3.07, 0.04, 18.16]], "largest_force_eV_per_A": 0.034}, "run_times": ["structure search with the learned potential PET-MAD and D3 (63 atoms): 151 s on 16 vCPUs (AMD EPYC).", "r²SCAN+rVV10 relaxation of a slab in our DFT code, 5 runs (15 to 63 atoms): 32 to 113 s each on 16 vCPUs (AMD EPYC).", "r²SCAN+rVV10 single point of a slab in our DFT code, 5 runs (15 to 63 atoms): 11 to 176 s each on 16 vCPUs (AMD EPYC, Intel Xeon)."]}